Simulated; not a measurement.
{"formula": "Ba2ZrO4", "space_group": "I4/mmm", "property": "lattice thermal conductivity", "of": {"temperature_K": 600}, "method": {"name": "the phonons' Boltzmann equation with three-phonon, four-phonon and isotope scattering, and wave-like tunnelling between branches, on forces from r²SCAN", "program": "The DFT code, phono3py 4.13 and FourPhonon 1.3, with our own scripts for the force constants", "known_error": "In our tests near 300 K, some in PBEsol, crystals that were too anharmonic for this method or had imaginary modes came out at 0.3 to 4 times the measured value."}, "notes": ["Wavevectors q are in the reciprocal axes of the conventional cell.", "The remaining notes are on the crystal's structure and ground state.", "The gap in r²SCAN is typically 20 to 30% too narrow, by our tests."], "caution": "Some of these results are doubtful; see the notes after them.", "structure": {"cell": {"a": 4.196, "c": 13.475}, "sites": [["Ba", "4e", 0, 0, 0.3526], ["Zr", "2a", 0, 0, 0], ["O", "4c", 0, 0.5, 0], ["O", "4e", 0, 0, 0.1572]], "relaxed_in": "r²SCAN", "starting_structure": "a calculated one from the Materials Project"}, "values": {"conductivity_W_per_m_K": null}, "ground_state": {"method": "r²SCAN", "program": "dft", "energy_above_hull_meV_per_atom": 0, "magnetic_order": "none"}, "notes_on_the_results": {"notes": ["The conductivity isn't settled, since at 600 K the calculated widths of its phonons are on average 11.8% of their frequencies, and we trust this perturbation theory only up to 8%. Without four-phonon scattering, whose calculated rates are unsure once they are so high, the mean width would be 6.3%. The fitted force constants give no imaginary phonon.", "The solution itself came to 1.90 W/(m K), as a mean over directions. That and the figures below may be far off, and count as no values. In our tests, crystals that were too anharmonic mostly came out at 0.4 to 0.9 times their measured conductivities, but CuI at 4 times. The force constants were fitted to the forces in 98 randomly displaced supercells, with Born charges found by perturbation theory with r²SCAN.", "By direction, the solution came to 2.04 W/(m K) in the plane of a and b, and 1.63 along c.", "The heat capacity is 2.34 MJ/(m³ K). In displacements as large as classical thermal motion's, the cubic forces are 22% of the harmonic ones. The strongest bonds set that figure, which says little of a loosely held atom. Over all the modes, most of which carry little heat, the phonons' widths are on average 11.8% of their frequencies, and would be 6.3% without four-phonon scattering. Four-phonon collisions make 28% of the scattering of those that carry the heat.", "Half of the heat is carried by phonons below 81 cm⁻¹, and nine tenths below 342, in a spectrum that reaches 773. Half is carried by free paths of over 3.7 nm, in modes that hold 1.7% of the heat capacity. Half is carried by phonons that are faster than 2.9 km/s, and half by those that live longer than 1.4 ps. These medians follow whichever modes still carry the heat, so more scattering can raise them.", "By frequency, in steps of 50 cm⁻¹ from zero, the shares of the heat are 39, 15, 7, 6, 6, 11, 6, 2, 1 and 2%, with 4% above 500. By branch, counted from the lowest at each wavevector, the first 6 carry 17, 16, 16, 1, 7 and 1%, and the other 15 together 41%.", "These are the 8 modes with the largest shares of the heat on this mesh of 1,690 wavevectors, each with its number of equivalent wavevectors, its frequency, speed and lifetime, and their joint share: branch 3 at q = (1/13, 0, 1/5), ×8, 44 cm⁻¹, 5.3 km/s, 8.6 ps, 4.4%; branch 3 at q = (1/13, 0, 0), ×4, 36 cm⁻¹, 5.6 km/s, 11 ps, 4.0%; branch 2 at q = (1/13, 0, 0), ×4, 19 cm⁻¹, 3.0 km/s, 32 ps, 3.4%; branch 1 at q = (1/13, 0, 1/5), ×8, 23 cm⁻¹, 2.9 km/s, 21 ps, 3.2%; branch 3 at q = (0, 0, 1/5), ×2, 28 cm⁻¹, 5.7 km/s, 17 ps, 2.2%; branch 1 at q = (1/13, 0, 0), ×4, 17 cm⁻¹, 2.8 km/s, 24 ps, 2.2%; branch 1 at q = (0, 0, 1/5), ×2, 14 cm⁻¹, 2.7 km/s, 60 ps, 1.8%; branch 2 at q = (0, 0, 1/5), ×2, 14 cm⁻¹, 2.7 km/s, 60 ps, 1.8%. The modes nearest Γ also stand for the longer waves that the mesh misses, so their shares, and those of the lowest frequencies, depend on the mesh. The four-phonon rates are sampled at random, so the lifetime and share of a mode that is scattered mostly that way can be far off.", "It would be 37% higher without four-phonon scattering, the same with one isotope of each element, and 1% lower by relaxation times, which treat every collision as resisting the flow. Tunnelling between modes gives 23% of it, or 0.45 W/(m K), which is left out of the shares of the heat above. Tunnelling isn't calculated again for any figure in grains, with one isotope or without four-phonon scattering. Our own correction for the longest sound waves, which phono3py's mesh samples poorly, gives 9% of the conductivity. In grains of 100 nm, whose walls scatter every phonon, it is 1.66 W/(m K), or 87% as much.", "At 600 K its phonons are strongly damped. Heat then also shifts their frequencies, which is left out, and can change the value by a third or more.", "A separate calculation of its harmonic spectrum, by frozen waves, found no imaginary mode at its own wavevectors."]}, "run_times": {"this_property": ["Drawing of randomly displaced supercells: 1 s on 4 vCPUs (AMD EPYC).", "r²SCAN single point, 100 runs: from 5 s (28 atoms, 4 k-points) to 37 s (35 atoms, 12 k-points) on 4 vCPUs, summing to 26 min.", "r²SCAN single point (35 atoms, 2×2×2 k-mesh): 5 s on 16 vCPUs (AMD EPYC).", "r²SCAN single point (28 atoms, 2×2×2 k-mesh): 2 s on one H100 GPU.", "r²SCAN DFPT permittivity and Born charges with their ground state (7 atoms, 72 k-points, 72-point k-mesh for the field's response in a reduced basis): 43 s on 4 vCPUs (AMD EPYC).", "phono3py and FourPhonon, phonon Boltzmann transport with three-phonon scattering and randomly sampled four-phonon processes, after a fit of force constants to given forces (7 atoms, 1,690 three-phonon q-points): 4.3 min on 16 vCPUs (AMD EPYC).", "Together these used 2.9 vCPU-hours and 2 s of an H100."]}}